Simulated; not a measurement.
{"formula": "Ba3SiO5", "space_group": "I4/mcm", "property": "point defect", "of": {"defect": "Al on Si's site"}, "method": {"name": "r²SCAN supercell at one k-point, searched from several starting structures in PBEsol, relaxed in VASP, given its energies by single points in our DFT code, corrected for its size, and set against HSE06's band edges", "program": "VASP 6.6.1 for the supercells' structures, with our DFT code for their energies, our DFT code for the band edges and the permittivity, and pydefect 0.10.1 for the correction", "known_error": "Twenty-four acceptors' levels were 0.26 eV from measured ones on average, and mostly too deep, and localised holes were up to 0.8 eV too deep; formation energies were 0.5 eV off for Schottky and Frenkel pairs, nearly all in halides, and a like calculation of neutral oxygen vacancies was 0.8 eV off. All those tests but the oxygen vacancies' had VASP's energies for the supercells, and not our DFT code's. The cells weren't relaxed again in our DFT code, which would usually change the energies only slightly. A capture's relaxation and emission peak are more sensitive to that."}, "notes": ["Charges from +1 to −1 were calculated, in a supercell of 72 atoms whose images lie 10.3 Å apart. There, at one mean-value k-point, away from Γ, VASP relaxed seven defect structures with PBEsol, and then, with r²SCAN, the best at each charge that the defect held. A relaxation stops, often at its first step in the second functional, once it is predicted to gain under 4 meV more in the first or 8 meV in the second, and that gain is counted. One that runs out of steps may have up to 50 meV left. The size correction (after Kumagai and Oba) uses a static permittivity of 20 to 28 by axis.", "The remaining notes are on the crystal's structure and ground state.", "The gap in r²SCAN is typically 20 to 30% too narrow, by our tests."], "caution": "Some of these results are doubtful; see the notes after them.", "structure": {"cell": {"a": 7.299, "c": 11.273}, "sites": [["Ba", "4a", 0, 0, 0.25], ["Ba", "8h", 0.1824, 0.6824, 0], ["Si", "4b", 0, 0.5, 0.25], ["O", "4c", 0, 0, 0], ["O", "16l", 0.1272, 0.6272, 0.3373]], "relaxed_in": "r²SCAN", "starting_structure": "a measured one from the Crystallography Open Database"}, "values": {"host_band_gap_eV": 5.01, "stable_charges": [0, -1], "further_charges_may_be_stable": true, "transition_levels": [{"charges": "0/-1", "above_valence_band_eV": 0.76, "below_conduction_band_eV": 4.25, "kind": "hole localised at the defect"}], "formation_energy_with_fermi_level_at_valence_band_top_eV": {"0": 0.34, "-1": 1.1}, "formation_energy_with_fermi_level_in_mid_gap_eV": -1.4, "growth_for_these_energies": {"favours_the_defect": "most", "chemical_potentials_from_elements_at_0_K_eV": {"Al": -7.5, "Si": -9.65}, "in_equilibrium_with": ["O₂ gas at 1000 K and 1 bar", "solid BaO from the Materials Project", "solid Ba₄Al₂O₇ from the Materials Project"]}, "unpaired_electrons": {"0": 1, "-1": 0}, "capture_of_a_carrier": {"charge_before": 0, "captures": "electron", "zero_phonon_line_eV": 4.26, "relaxation_energy_eV": 0.66, "mean_phonon_energy_meV": 42, "huang_rhys_factor": 15.8, "classical_barrier_to_nonradiative_capture_eV": 4.91, "emission_peak_if_radiative_eV": 3.6, "emission_width_at_300_K_eV": 0.48}}, "ground_state": {"method": "r²SCAN", "program": "our DFT code", "energy_above_hull_meV_per_atom": 0, "magnetic_order": "none"}, "notes_on_the_results": {"notes": ["Aligned by the mean electrostatic potential, HSE06's valence-band top lies 0.76 eV below r²SCAN's, and its conduction-band bottom 0.37 eV above r²SCAN's, whose gap is 3.89 eV with the supercell's settings. Unless it is said below, a deep level stays put while those edges move, so its depth changes by that edge's shift.", "The formation energies and levels are from single points in our DFT code with r²SCAN, at the same k-point, on the structures that VASP relaxed: the perfect cell's and the defect's at charges of +1, 0 and −1, and also as the trapped hole distorts it. The elements' energies are our DFT code's too, as the chemical potentials are. The structures, the spins, the orbitals that decide which states count and the relaxation that follows a capture are VASP's. So are r²SCAN's own gap and band edges above, and the energy by which the perfect crystal traps a carrier, which therefore compares only roughly with the energies here.", "At the level (0/−1) the hole is localised on and around one O (one with 6 Ba neighbours). Its energy is taken from the orbital that it empties, in the distorted cell with that orbital filled, since r²SCAN would spread it out, and moves with the valence-band top from r²SCAN to HSE06. It isn't known whether the defect can turn positive, since no starting structure put a second hole into the first one's distortion.", "At a charge of −1, it has 4 O at 1.76 Å, where Si had 4 O at 1.64 Å. At a charge of 0 the defect has the localised hole. 42% of its orbital is on one O, with 42% on another O and 6% on one Ba, up to 5.1 Å away. The first O's 6 bonds to Ba, of 2.67 to 2.85 Å, change by between −0.04 and +0.08 Å.", "At a charge of 0 the defect can capture an electron from the conduction-band bottom, which frees 4.26 eV. The atoms then move, by 2.8 amu^½ Å in mass-weighted distance, and give 0.66 eV to phonons, so the emission peaks at 3.60 eV. Of that relaxation, 0.33 eV is the correction for the cell's size, mostly for the ions' polarisation beyond it. The motion and its forces are only those within the cell. By the forces that set off that motion, the phonons' mean energy is 42 meV, and so the Huang–Rhys factor is 16. That makes the band 0.39 eV wide at half its height in the cold, and 0.48 eV at 300 K. The two states' parabolas cross 4.9 eV up, which is the classical barrier to capture without light. Any error in HSE06's gap passes into these energies. Stiff modes rule the phonons' mean energy, so the Huang–Rhys factor is a lower bound. The electron is taken from its band's edge, though by this method it first traps itself in this crystal, by perhaps 0.28 eV, which would lower the zero-phonon line by as much. In our tests in GaN, this method's emission peaks were 0.15 to 0.9 eV too low.", "By this method a hole also traps itself in the perfect crystal, by 0.50 eV, so no more than the rest of its depth binds it to the defect.", "O₂ is taken as no richer than at 1000 K and 1 bar, and all else is at 0 K. With the Fermi level less than 3.91 eV below the conduction-band bottom its energy is below zero, so it would form until it had pushed the Fermi level back.", "Only the nearest neighbours are listed, so longer bonds may be left out. HSE06 often makes so wide a gap too narrow, by a few tenths of an eV or, in the widest, by over 2 eV, so levels may lie further from one edge or both than is given, and one just inside the true gap may be missed. The edges' error also passes into the formation energies of charged states, and of those with a shallow or localised carrier."]}, "run_times": {"this_property": ["Our DFT code, r²SCAN single point, 6 runs: from 8 s (18 atoms, 32 k-points) to 3.3 min (72 atoms, 1 k-point, spin-polarised) on 4 vCPUs, summing to 8.3 min.", "Our DFT code, HSE06 single point with band energies (18 atoms, 16 k-points, bands at 1 k-point): 31 s on 16 vCPUs (AMD EPYC).", "Our DFT code, r²SCAN single point with band energies, 2 runs (18 atoms, 75 k-points): 6 s (bands at 4 k-points) and 31 s (bands at 14 k-points) on 4 vCPUs.", "Our DFT code, r²SCAN DFPT Γ-point phonons, permittivity and Born charges with their ground state (18 atoms, 32 k-points, 32-point k-mesh for the density and further k-points of its own for the field's response): 26 s on 16 vCPUs (AMD EPYC).", "pydefect, finite-size charge corrections, 13 runs: 2 to 5 s each on 4 vCPUs, summing to 35 s.", "Its runs, timed or not, include those on the perfect crystal, and any on an element, but not those behind its hull of competing phases."]}}